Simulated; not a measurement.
{"step": "SiBrN(CH3)2* → N(CH3)2* + SiBr*", "face": "HfSi(210)", "about": "Part of a network of reactions for the thermal atomic layer deposition of HfSi on itself. The slab was cut from the crystal at rev-vdW-DF2's lattice (a = 6.878, b = 3.778, c = 5.234 Å), and is 6.0 Å thick, with its lowest 42% of atoms held and Si outermost. In rev-vdW-DF2 it had the lowest surface energy of 39 endings of 9 low-index faces that aren't polar, each in its smallest cell, at chemical potentials midway between those of the film's equilibria with its two neighbouring solids. In rev-vdW-DF2's tests of this slab with Cl, CO and an adatom, a finer k-mesh than the energies' moved an energy of adsorption by up to 0.004 eV (0.2%), a wider cell (where the site was the same) by 0.009 eV (0.5%), and more held layers by 0.07 eV (4.1%), where the percentages are of those energies' mean size.", "method": "Plane-wave PAW DFT in our DFT code. rev-vdW-DF2 made the structures and vibrations, from starts that learned potentials proposed, and r²SCAN+rVV10, optB88-vdW and RPBE are single points on those structures. optB88-vdW is close kin to rev-vdW-DF2, so their agreement shows little, and RPBE has no dispersion, so it binds large fragments too weakly. A star marks what is adsorbed. Each fragment is alone in its cell on a clean face, where a film that grows is crowded and rough. Energies are electronic, with no zero-point energy unless they say so. The slab is Hf24Si24, with its lowest 20 atoms held, in a cell of 1.07 nm² by 22.5 Å, with a dipole correction. Its k-mesh is 2×2 shifted for structures and 3×3 for energies, which are extrapolated from a Gaussian smearing of 0.2 eV. Each energy had a search for lower electronic states. rev-vdW-DF2's also tested for a magnet, and the other methods have spin only where it found one. Wavenumbers are with the slab held still, so by the reduced mass the stretch of a bond to one of its atoms is too low, by up to about half where that atom is much the lighter. Reactants and products are each at their lowest found, and apart, from runs that aren't among those timed here. Atoms count as bonded within 1.22 times the sum of their covalent radii plus 0.1 Å, and hollows of different stacking aren't told apart.", "search": "The learned potential PET-MAD began 18 scans and 40 guesses with the bonds half made, and refined the lowest, which it also tried at 24 other places. Another learned potential climbed from 32 copies of the lowest tops. DFT tried 3 of the lowest paths, and a lower one may exist. Moves between sites and conformers are taken to be faster than the step. One calculator jumped between all these structures, which is the likely cause of any warning on its trajectory's energy.", "known_errors": ["Against 15 barriers of small molecules on Ru, Rh, Ir and NiAl, derived from measurements (three are those of functionals that match molecular beams, one of them RPBE), the mean absolute error was 0.41 eV (46% of the mean size) in rev-vdW-DF2, 0.50 (55%) in r²SCAN+rVV10, 0.35 (39%) in optB88-vdW and 0.16 (18%) in RPBE. On average rev-vdW-DF2 put the 7 from the gas 0.56 eV (77%) too low, the 5 splittings on the surface 0.29 eV (31%) too low and the 3 recombinations 0.28 eV (22%) too high. In rev-vdW-DF2, 29 differences between them of over 0.2 eV (0.87 on average) were 58% off, and 86% had the right sign. So rev-vdW-DF2 missed our pass mark (0.2 eV and 25%, with differences under 50% off and 85% right in sign). RPBE met it. Trends between faces are barely tested. No measured case had a halogen, a precursor or a large ligand, or was on Mo or a silicide.", "A random 162 steps were searched again on PET-MAD alone, about three times as hard and from another seed. In rev-vdW-DF2 its top was over 0.1 eV lower (about 14% of a typical barrier) in 24, and that much higher in 11. Only 10 of the lower ones were converged saddles that lead to the products, and those were at most 0.5 eV lower.", "As a test of the program alone, VASP made r²SCAN+rVV10 single points on the same structures for 1099 steps of smaller fragments without spin. Its barriers differed from our DFT code's by a mean 0.004 eV (0.6% of their mean size), and by at most 0.03."], "outcome": "The top is a saddle that was converged on DFT's forces, with a negative curvature along its mode. DFT relaxations from its two sides gave the structures before and after it. Those could stop at 0.05 eV/Å, so either may be a shelf and no true minimum.", "top_above_the_reactants_eV": {"rev-vdW-DF2": 0.85, "r²SCAN+rVV10": 1.04, "optB88-vdW": 0.82, "RPBE": 0.76, "range": "0.28 eV, 32% of their mean size (0.22 eV without RPBE)"}, "reaction_energy_eV": {"rev-vdW-DF2": 0.48, "r²SCAN+rVV10": 0.58, "optB88-vdW": 0.41, "RPBE": 0.22, "range": "0.36 eV, 85% of their mean size (0.17 eV without RPBE)", "signs": "agree"}, "rates": {"about": "By transition-state theory, at kT/h over the highest in free energy of the top and the two sides, with no tunnelling, diffusion or count of equivalent paths. Where two fragments meet, a constant is per site, and is to be multiplied by both coverages. The adsorbate's atoms vibrate harmonically on a rigid slab, with imaginary modes and those under 50 cm⁻¹ raised to that, which understates the entropy of what is loosely bound.", "°C": [200, 300, 400], "forward": {"rev-vdW-DF2_zero_point_change_to_the_top_eV": -0.05, "rev-vdW-DF2_prefactor_over_the_top_at_300_°C_per_s": "2.5e+13", "log10_rate_constant_per_s": {"rev-vdW-DF2": [4.8, 6.4, 7.5], "r²SCAN+rVV10": [2.9, 4.7, 6.1], "optB88-vdW": [5.2, 6.7, 7.7], "RPBE": [5.8, 7.2, 8.1], "range": [2.9, 2.5, 2.0], "range_without_RPBE": [2.3, 2.0, 1.6]}}, "backward": {"rev-vdW-DF2_zero_point_change_to_the_top_eV": 0.0, "rev-vdW-DF2_prefactor_over_the_top_at_300_°C_per_s": "1.7e+12", "log10_rate_constant_per_s": {"rev-vdW-DF2": [8.3, 9.0, 9.5], "r²SCAN+rVV10": [7.3, 8.2, 8.8], "optB88-vdW": [8.0, 8.7, 9.3], "RPBE": [6.5, 7.5, 8.2], "range": [1.8, 1.5, 1.3], "range_without_RPBE": [1.0, 0.8, 0.7]}}}, "in_rev-vdW-DF2": {"apart": {"SiBrN(CH3)2*": "N to 1 Hf; Si to 2 Hf and 1 Si; Br to 1 Hf", "N(CH3)2*": "N to 1 Hf", "SiBr*": "Si to 2 Hf and 1 Si; Br to 1 Hf"}, "along_the_path": {"before": {"eV_against_the_top_on_the_structures_mesh": -0.68, "parting_N5–Si10_Å": 1.85, "bonded": "N to 1 Hf; Si to 2 Hf and 1 Si; Br to 1 Hf"}, "top": {"eV_against_the_top_on_the_structures_mesh": 0.0, "parting_N5–Si10_Å": 2.82, "bonded": "N to 1 Hf; Si to 3 Hf and 1 Si; Br to 1 Hf"}, "after": {"eV_against_the_top_on_the_structures_mesh": -0.15, "parting_N5–Si10_Å": 3.41, "bonded": "N to 1 Hf; Si to 3 Hf and 1 Si; Br to 1 Hf"}}, "at_the_top": {"bonds_to_the_slab_Å": {"N5–Hf(s)": [2.11], "Si10–Hf(s)": [2.61, 3.12, 3.31], "Si10–Si(s)": [2.81], "Br11–Hf(s)": [2.72]}, "own_bonds_Å": {"C1–N5": 1.47, "N5–C6": 1.47, "Si10–Br11": 2.52}, "bader_charge_e": -0.9, "bader_charges_e": {"C1": 0.32, "N5": -1.11, "C6": 0.31, "Si10": 0.14, "Br11": -0.57}, "work_function_eV": {"clean": 4.4, "with_it": 4.2}, "d_band_centre_of_the_bonded_atoms_when_clean_eV": 1.4, "largest_move_of_a_slab_atom_Å": 0.36, "wavenumbers_cm-1": "77i 41 65 74 99 101 115 146 177 209 223 273 287 338 506 921 1008 1052 1094 1105 1202 1376 1401 1414 1423 1433 1443 2873 2880 2918 2924 3014 3018", "structure_Å": "C1 0.00 0.00 2.94; H2 -0.94 0.27 2.45; H3 -0.09 -1.04 3.32; H4 0.13 0.66 3.82; N5 1.14 0.11 2.03; C6 2.36 -0.10 2.83; H7 2.49 0.73 3.56; H8 3.25 -0.15 2.20; H9 2.27 -1.04 3.41; Si10 0.93 2.86 1.48; Br11 -1.19 3.93 2.31; Hf(s) 1.22 0.17 -0.08; Si(s) -0.57 2.23 -0.81; Hf(s) 1.87 3.48 -0.88; Hf(s) -1.11 4.79 -0.27"}}, "run_times": ["a search for a fragment's poses with the learned potential PET-MAD (59 atoms): 410 s on 16 vCPUs (Intel Xeon).", "a search for a step's saddles with the learned potential PET-MAD (59 atoms): 955 s on 16 vCPUs (AMD EPYC).", "rev-vdW-DF2 search for a saddle and its ends in our DFT code, with the learned potential PET-MAD choosing the steps, 2 runs (59 atoms): 417 to 657 s each on 16 vCPUs (AMD EPYC, Intel Xeon).", "rev-vdW-DF2 relaxation of a slab in our DFT code (48 atoms): 69 s on 16 vCPUs (Intel Xeon).", "rev-vdW-DF2 single point on a slab in our DFT code, with a search for lower electronic states, 3 runs (48 to 59 atoms): 25 to 248 s each on 16 vCPUs (AMD EPYC, Intel Xeon).", "r²SCAN+rVV10 single point on a slab in our DFT code, with a search for lower electronic states, 2 runs (48 to 59 atoms): 90 to 324 s each on 16 vCPUs (AMD EPYC, Intel Xeon).", "optB88-vdW single point on a slab in our DFT code, with a search for lower electronic states, 2 runs (48 to 59 atoms): 50 to 57 s each on 16 vCPUs (AMD EPYC).", "RPBE single point on a slab in our DFT code, with a search for lower electronic states, 2 runs (48 to 59 atoms): 24 to 36 s each on 16 vCPUs (AMD EPYC).", "searches for saddles and their ends with a learned potential, and not DFT (59 atoms): 57 s on one shared H100.", "rev-vdW-DF2 force constants of an adsorbate by finite differences in our DFT code, 2 runs (59 atoms): 351 to 539 s each on 16 vCPUs (AMD EPYC)."]}